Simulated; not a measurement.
{"formula": "Y8P3NS4", "space_group": "R-3m", "property": "plasma frequency and Fermi velocity", "method": {"name": "r²SCAN", "program": "The DFT code and BoltzTraP2 26.3.1", "known_error": "In our tests on 28 metals, its plasma frequencies missed the measured ones by 13% in the median and were mostly too high, most of all in the magnets Fe and FeSn, at 1.7 and 2.6 times the measured."}, "notes": ["BoltzTraP2 interpolated the bands from 489 irreducible k-points. The sums over the Fermi surface are at 300 K, without spin–orbit coupling. The plasma frequency is Drude's, unscreened. All electrons are taken to have one mean free path λ, which isn't calculated. Correlations that make electrons heavier are left out."], "values": {"plasma_frequency_eV": 3.81, "rms_fermi_velocity_1e5_m_per_s": 6.79, "resistivity_times_mean_free_path_1e-16_ohm_m2": 24.2, "lowest_plasma_frequency_eV": 3.49, "highest_plasma_frequency_eV": 3.96, "resistivity_times_mean_free_path_along_best_axis_1e-16_ohm_m2": 22.8, "resistivity_times_mean_free_path_along_worst_axis_1e-16_ohm_m2": 27.9}, "structure": {"cell": {"a": 7.786, "c": 19.241}, "sites": [["Y", "6c", 0, 0, 0.2475], ["Y", "18h", 0.1569, 0.8431, 0.576], ["P", "9d", 0.5, 0, 0.5], ["N", "3b", 0, 0, 0.5], ["S", "3a", 0, 0, 0], ["S", "9e", 0.5, 0, 0]], "relaxed_in": "r²SCAN", "starting_structure": "a calculated one from the Alexandria database"}, "ground_state": {"method": "r²SCAN", "program": "dft", "energy_above_hull_meV_per_atom": 54, "magnetic_order": "none"}, "notes_on_the_results": {"notes": ["The plasma frequency is 3.96 eV in the ab plane and 3.49 along c, with a root mean square of 3.81. On their own k-mesh, these sums have 0.25 states per eV and atom at the Fermi level.", "The resistivity times λ is 22.8 × 10⁻¹⁶ Ω m² in the ab plane and 27.9 along c, with a harmonic mean of 24.2."]}, "run_times": {"this_property": ["r²SCAN single point with band energies, 7 runs (16 atoms, 5×5×5 k-mesh): from 9 s (bands at 32 k-points) to 26 s (bands at 320 k-points) on 16 vCPUs (AMD EPYC), summing to 2.1 min.", "BoltzTraP2, band interpolation and Boltzmann transport, 4 runs (16 atoms, 4 bands): from 4 s (189 irreducible k-points) to 5 s (489 irreducible k-points) on 4 vCPUs (AMD EPYC), summing to 19 s.", "Together these used 35 vCPU-minutes."]}}